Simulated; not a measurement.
{"formula": "TiO2", "space_group": "P4_2/mnm", "property": "an insulator's optical gap, which is its quasiparticle gap less the exciton's binding", "method": {"name": "G₀W₀ with the Bethe–Salpeter equation, starting from the crystal as relaxed in r²SCAN", "program": "dft", "as_run": ["Optical gap by G₀W₀ and the Bethe–Salpeter equation, in the DFT code, from r²SCAN's states on its structure from r²SCAN. Spin–orbit coupling, phonons and the ions' screening are left out."], "by_quantity": ["optical gap: G₀W₀ and the Bethe–Salpeter equation, for the lowest exciton, which may be dark or indirect"], "in_general": "The lowest singlet exciton's binding energy is taken off G₀W₀'s gap from r²SCAN. Spin–orbit coupling, phonons and the ions' screening are left out. The result missed 45 measured optical gaps above 3 eV by 0.4 eV on average, against HSE06's 0.8. It averaged 0.3 eV too low above 5 eV. Those tests extrapolated the basis, where this calculation takes the DFT code's correction for it, and their errors needn't hold where compact d or f levels form a band edge. The DFT code calculates the quasiparticle levels and solves the equation. Our own scripts extrapolate both in k-points, apply the DFT code's correction for the incomplete basis, subtract the binding from the gap, and use the Wannier–Mott formula for an exciton that is too wide.", "caveats": ["No parameter was fitted to measurement, but r²SCAN is G₀W₀'s usual start here because it came nearest to measured gaps in tests, which may have included this crystal."]}, "notes": ["Optical gap by G₀W₀ and the Bethe–Salpeter equation, in the DFT code, from r²SCAN's states on its structure from r²SCAN. Spin–orbit coupling, phonons and the ions' screening are left out."], "caution": "Some of these results are doubtful; see the notes after them.", "structure": {"cell": {"a": 4.597, "c": 2.953}, "sites": [["Ti", "2a", 0, 0, 0], ["O", "4f", 0.3046, 0.3046, 0]], "relaxed_in": "r²SCAN", "starting_structure": "a measured one from the Crystallography Open Database"}, "values": {"optical_gap_by_G₀W₀_and_the_Bethe–Salpeter_equation_in_eV": 2.98, "energy_of_the_lowest_direct_exciton_by_G₀W₀_and_the_Bethe–Salpeter_equation_in_eV": 2.98, "excess_of_the_least_direct_gap_over_the_band_gap_by_G₀W₀_before_the_exciton_in_eV": 0, "binding_energy_of_the_exciton_that_the_optical_gap_counts_in_eV": 0.22, "band_gap_by_G₀W₀_before_the_exciton_in_eV": 3.2, "is_found_to_have_a_dark_or_weak_lowest_exciton_with_no_bright_line_within_0.4_eV_(counted_as_no_if_its_brightness_isn't_calculated)": false}, "notes_on_the_results": {"notes": ["Band gap by G₀W₀: 3.20 eV, direct, at Γ. Other k-points, in another valley or along a flat band, lie so near an edge in energy that whether the gap is direct is too close to tell. Taken at face value, the conduction band is about as high at R as at Γ.", "On r²SCAN's bands, all moved by one shift, the equation binds the lowest singlet exciton by 0.23 eV below the least direct gap, with an electronic permittivity of 6.60 in the random-phase approximation, after numerical corrections to the 0.24 and 0.23 eV that meshes of 432 and 1024 k-points give. G₀W₀'s own levels, by a run on a coarse mesh, hardly change that.", "The lowest singlet is dark, with an oscillator strength under 0.0001 per nm³. It sets the optical gap all the same, since it can still absorb a little, by itself or with a phonon. No bright line lies below the direct gap.", "Optical gap: 2.98 eV, with a numerical error of about 0.25 eV. That error's share from the basis isn't measured for this crystal, but is taken as 40% of G₀W₀'s correction for it, and at least 0.25 eV.", "The compact d levels of Ti converge very slowly with the basis in GW, so where they form a band edge, the gap rests on the DFT code's correction for that basis, and may be off by a few tenths of an eV. But its accuracy isn't established for Ti, where the error may be larger."], "on_the_method": {"caveats": ["The compact d levels of Ti converge very slowly with the basis in GW, so where they form a band edge, the gap rests on the DFT code's correction for that basis, and may be off by a few tenths of an eV. But its accuracy isn't established for Ti, where the error may be larger."], "uncertainty_of_the_calculation": {"optical gap": "0.25 eV"}}}, "run_times": {"this_calculation": ["G₀W₀@r²SCAN quasiparticle energies with their ground state, 2 runs (6 atoms, 166 bands, 100 eV screening cutoff): 50 s (64 k-points) and 2.2 min (126 k-points) on 4 vCPUs (AMD EPYC).", "G₀W₀@r²SCAN quasiparticle energies without the basis correction, with their ground state (6 atoms, 126 k-points, 166 bands, 100 eV screening cutoff): 24 s on 4 vCPUs (Intel Xeon).", "G₀W₀@r²SCAN quasiparticle energies with the basis correction, with their ground state (6 atoms, 126 k-points, 139 bands, 100 eV screening cutoff): 25 s on 4 vCPUs (Intel Xeon).", "r²SCAN single point with band energies, 3 runs (6 atoms): from 3 s (144 k-points, bands at 30 k-points) to 5 s (576 k-points, bands at 30 k-points) on 4 vCPUs, summing to 12 s.", "r²SCAN DFPT permittivity and Born charges with their ground state (6 atoms, 350 k-points, 1,400-point k-mesh for the field's response in a reduced basis, 2,304-point k-mesh for the sum of the electric susceptibility): 53 s on 4 vCPUs (AMD EPYC).", "BSE@r²SCAN singlet and triplet excitons with their ground state and RPA screening, 5 runs (6 atoms): from 7 s (112 k-points, 4 valence and 5 conduction bands, 50 empty bands in the screening, 50 eV screening cutoff) to 14 min (1,024 k-points, 4 valence and 5 conduction bands, 50 empty bands in the screening, 50 eV screening cutoff) on 16 vCPUs, summing to 15 min.", "BSE@G₀W₀@r²SCAN singlet exciton with its quasiparticle energies and ground state (6 atoms, 432 k-points, 4 valence and 5 conduction bands, 142 empty bands in the screening, 100 eV screening cutoff): 6.3 min on 16 vCPUs (AMD EPYC).", "Together these used 6.1 vCPU-hours."]}}